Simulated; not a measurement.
{"formula": "TaCrSi", "space_group": "P-62m", "property": "plasma frequency and Fermi velocity", "method": {"name": "r²SCAN", "program": "The DFT code and BoltzTraP2 26.3.1", "known_error": "In our tests on 28 metals, its plasma frequencies missed the measured ones by 13% in the median and were mostly too high, most of all in the magnets Fe and FeSn, at 1.7 and 2.6 times the measured."}, "notes": ["BoltzTraP2 interpolated the bands from 360 irreducible k-points. The sums over the Fermi surface are at 300 K, without spin–orbit coupling. The plasma frequency is Drude's, unscreened. All electrons are taken to have one mean free path λ, which isn't calculated. Correlations that make electrons heavier are left out.", "The remaining notes are on the crystal's structure and ground state.", "r²SCAN puts the magnetic metals Cr, Fe and Co too low in energy beside many of their compounds, so one that has been made can seem unstable, most of all where that element is among its competing phases."], "caution": "The crystal's structure or ground state is in some doubt; see the notes after the results.", "values": {"plasma_frequency_eV": 1.96, "rms_fermi_velocity_1e5_m_per_s": 2.14, "resistivity_times_mean_free_path_1e-16_ohm_m2": 29.1, "lowest_plasma_frequency_eV": 1.6, "highest_plasma_frequency_eV": 2.54, "resistivity_times_mean_free_path_along_best_axis_1e-16_ohm_m2": 17.4, "resistivity_times_mean_free_path_along_worst_axis_1e-16_ohm_m2": 43.7}, "structure": {"cell": {"a": 6.607, "c": 3.27}, "sites": [["Ta", "3f", 0.4031, 0, 0], ["Cr", "3g", 0.7447, 0, 0.5], ["Si", "1a", 0, 0, 0], ["Si", "2d", "1/3", "2/3", 0.5]], "relaxed_in": "r²SCAN", "starting_structure": "a calculated one from the Open Quantum Materials Database"}, "ground_state": {"method": "r²SCAN", "program": "dft", "energy_above_hull_meV_per_atom": 11, "magnetic_order": "none"}, "notes_on_the_results": {"notes": ["The plasma frequency is 1.60 eV in the ab plane and 2.54 along c, with a root mean square of 1.96. On their own k-mesh, these sums have 0.44 states per eV and atom at the Fermi level.", "The resistivity times λ is 43.7 × 10⁻¹⁶ Ω m² in the ab plane and 17.4 along c, with a harmonic mean of 29.1.", "The remaining notes are on the crystal's structure and ground state.", "The crystal lies 11 meV per atom above another structure of this formula, one from our own calculations in space group Pnma."]}, "run_times": {"this_property": ["r²SCAN single point with band energies, 2 runs (9 atoms, 432 k-points): 24 s (bands at 64 k-points) and 38 s (bands at 154 k-points) on 4 vCPUs (AMD EPYC).", "r²SCAN single point with band energies, 3 runs (9 atoms, 432 k-points): from 13 s (bands at 360 k-points) to 14 s (bands at 320 k-points) on 16 vCPUs (AMD EPYC), summing to 40 s.", "BoltzTraP2, band interpolation and Boltzmann transport, 3 runs (9 atoms, 6 bands): from 3 s (64 irreducible k-points) to 4 s (360 irreducible k-points) on 4 vCPUs (AMD EPYC), summing to 11 s.", "Together these used 16 vCPU-minutes."]}}